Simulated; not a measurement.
{"formula": "Tl3(HSeO4)(SeO4)", "space_group": "Cm", "property": "electric field gradients and quadrupole couplings", "method": {"name": "r²SCAN", "program": "dft", "known_error": "In our tests on 74 crystals, 83 quadrupole couplings of various elements lay typically 10% from the measured ones, and within 25% four times in five, though small ones can be far off."}, "notes": ["The gradients are for atoms at rest. Vzz is the tensor's principal value of largest size. A coupling is the size of eQVzz/h, for the isotope's tabulated quadrupole moment Q (Stone, IAEA, INDC(NDS)-0833, 2021). A site's number counts its element's sites in the structure's order.", "Spin–orbit coupling is left out, which can move the gradients at and beside Tl. In our tests it moved some heavy elements' by next to nothing, and Bi's in Bi₂Se₃ by over half.", "We haven't compared a gradient at Tl1, Tl2 and Tl3 with measurement, so the known error doesn't cover it.", "Our tests had no ²H. Where water or a CH₃, NH₃ or NH₄ group turns, a measured coupling is an average, and can be far smaller.", "The remaining notes are on the crystal's structure and ground state.", "The gap in r²SCAN is typically 20 to 30% too narrow, by our tests.", "With spin–orbit coupling a gap in r²SCAN is usually too narrow, so it needn't be nearer the real one than the gap without."], "caution": "Some of these results are doubtful; see the notes after them.", "structure": {"cell": {"a": 10.385, "b": 5.997, "c": 8.216, "beta": 113.03}, "sites": [["Tl", "2a", 0, 0, 0], ["Tl", "2a", 0.1974, 0, 0.5825], ["Tl", "2a", 0.3905, 0, 0.201], ["H", "2a", 0.6663, 0, 0.5976], ["Se", "2a", 0.6211, 0, 0.8419], ["Se", "2a", 0.7773, 0, 0.3695], ["O", "2a", 0.4746, 0, 0.8694], ["O", "2a", 0.5723, 0, 0.6127], ["O", "2a", 0.8114, 0, 0.5856], ["O", "2a", 0.9224, 0, 0.3341], ["O", "4b", 0.1847, 0.2732, 0.2855], ["O", "4b", 0.2133, 0.2728, 0.9104]], "relaxed_in": "r²SCAN", "starting_structure": "a guess, made by putting other elements into another crystal's structure, and relaxing or resizing it with learned potentials"}, "values": {"sites": {"Tl1": {"Vzz_1e21_V_per_m2": 3.39, "asymmetry": 0.27}, "Tl2": {"Vzz_1e21_V_per_m2": -7.62, "asymmetry": 0.18}, "Tl3": {"Vzz_1e21_V_per_m2": 5.26, "asymmetry": 0.18}, "H": {"Vzz_1e21_V_per_m2": 1.88, "asymmetry": 0.27, "isotope": "2H", "quadrupole_coupling_size_MHz": 0.13, "highest_NQR_line_MHz": 0.106}, "Se1": {"Vzz_1e21_V_per_m2": 10.2, "asymmetry": 0.1}, "Se2": {"Vzz_1e21_V_per_m2": 2.0, "asymmetry": 0.48}, "O1": {"Vzz_1e21_V_per_m2": 17.7, "asymmetry": 0.06, "Vzz_axis": "towards a neighbouring Se", "isotope": "17O", "quadrupole_coupling_size_MHz": 10.9, "highest_NQR_line_MHz": 3.28}, "O2": {"Vzz_1e21_V_per_m2": -14.1, "asymmetry": 1.0, "isotope": "17O", "quadrupole_coupling_size_MHz": 8.71, "highest_NQR_line_MHz": 2.3}, "O3": {"Vzz_1e21_V_per_m2": 16.4, "asymmetry": 0.22, "Vzz_axis": "towards a neighbouring Se", "isotope": "17O", "quadrupole_coupling_size_MHz": 10.1, "highest_NQR_line_MHz": 3.01}, "O4": {"Vzz_1e21_V_per_m2": 17.2, "asymmetry": 0.03, "Vzz_axis": "towards a neighbouring Se", "isotope": "17O", "quadrupole_coupling_size_MHz": 10.6, "highest_NQR_line_MHz": 3.19}, "O5": {"Vzz_1e21_V_per_m2": 16.9, "asymmetry": 0.07, "Vzz_axis": "towards a neighbouring Se", "isotope": "17O", "quadrupole_coupling_size_MHz": 10.4, "highest_NQR_line_MHz": 3.13}, "O6": {"Vzz_1e21_V_per_m2": 17.5, "asymmetry": 0.01, "Vzz_axis": "towards a neighbouring Se", "isotope": "17O", "quadrupole_coupling_size_MHz": 10.8, "highest_NQR_line_MHz": 3.24}}}, "ground_state": {"method": "r²SCAN", "program": "dft", "energy_above_hull_meV_per_atom": 5, "magnetic_order": "none"}, "notes_on_the_results": {"notes": ["By Löwdin's projections, O1's p orbital along the axis of Vzz holds 1.34 electrons, and the two across it 1.78 each on average; O4's p orbital along the axis of Vzz holds 1.35 electrons, and the two across it 1.79 each on average; O6's p orbital along the axis of Vzz holds 1.35 electrons, and the two across it 1.78 each on average. These counts move charge from anions to cations, so they compare only between sites with like neighbours, and to about 0.03 electron. In our tests such counts followed large changes of a gradient, but not always those of about 10%.", "Where the asymmetry is near 1, Vzz's sign and axis say little."]}, "run_times": {"this_property": ["r²SCAN single point with electric field gradients (14 atoms, 192 k-points): 15 s on 16 vCPUs (Intel Xeon).", "r²SCAN single point (14 atoms, 192 k-points): 17 s on 16 vCPUs (Intel Xeon).", "Together these used 8.5 vCPU-minutes."]}}